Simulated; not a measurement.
{"formula": "ScTiIrO6", "space_group": "P-31c", "property": "effective masses", "method": {"name": "r²SCAN without spin–orbit coupling or phonons, as the bare bands' conductivity masses, averaged over each edge's carriers at 300 K", "program": "The DFT code and BoltzTraP2 26.3.1", "known_error": "Our tests don't cover masses that fail their checks, or that are from a gap under 0.1 eV."}, "notes": ["Carrier masses, by BoltzTraP2 on the DFT code's bands in r²SCAN without spin–orbit coupling, whose gap is 0.05 eV. They are averaged over the carriers in all of a band edge's valleys at 300 K, with one relaxation time. Below, k is in the reciprocal axes of the conventional cell. The figures in these notes are only a guide, and aren't given as values.", "Values are capped at 50 mₑ. A heavier mass is only rough, and the interpolation's noise can make it far too light.", "The remaining notes are on the crystal's structure and ground state.", "The magnetic orders were compared without spin–orbit coupling, which is strong on Ir, and can change which is lowest.", "r²SCAN can choose the wrong magnetic order, or give one to a crystal that really has none."], "caution": "Some of these results are doubtful; see the notes after them.", "values": {"electron_mass_mₑ": null, "hole_mass_mₑ": null}, "structure": {"cell": {"a": 5.027, "c": 9.184}, "sites": [["Sc", "2b", 0, 0, 0], ["Ti", "2c", "1/3", "2/3", 0.25], ["Ir", "2d", "2/3", "1/3", 0.25], ["O", "12i", 0.0004, 0.3446, 0.1343]], "relaxed_in": "r²SCAN", "starting_structure": "a calculated one from the Alexandria database"}, "ground_state": {"method": "r²SCAN", "program": "dft", "energy_above_hull_meV_per_atom": 74, "magnetic_order": "antiferromagnetic", "kind_of_order_is_decided_in_this_method": false}, "notes_on_the_results": {"notes": ["Electrons, whose edge lies at A: 1.85 mₑ in the ab plane and 6.37 along c, with a harmonic mean of 2.43. Their density-of-states mass, with all bands and valleys, is 3.16 mₑ. Two bands of one spin meet at the edge, to within 5 meV.", "Holes, whose edge lies at a point near k = (0.66, −0.32, 0.47): 1.63 mₑ in the ab plane and 180 along c, with a harmonic mean of 2.43. Their density-of-states mass, with all bands and valleys, is 5.17 mₑ. At the edge's own wavevector, the next band of its spin lies 0.68 eV lower. Among the states within 0.1 eV of the edge, that vertical distance falls to about 0.41 eV.", "With a gap under 0.1 eV the masses are unsure, since a slight error in the levels could close it, or change a light mass greatly.", "The remaining notes are on the crystal's structure and ground state.", "The magnetic order is undecided, since the lowest states are too close to rank with confidence.", "The Ir ions lie on a symmetry axis and, by a rough count from the net moment, may have their d level partly filled, and no run started from a Jahn–Teller distortion that alternates from ion to ion. So r²SCAN could have missed a gap that needs such a distortion, or an order of the orbitals or charges.", "Without a U, the gap in r²SCAN of a compound with moments on an open d shell can be several times too narrow.", "By the formula's charges, its Ir has four 5d electrons, and in an octahedron spin–orbit coupling usually leaves such an ion with no moment (J = 0). So the real crystal may well have no moments on Ir, and no order of them. In our tests K₂OsBr₆ and Ba₂YIrO₆ kept their moments even with the coupling, though both are really non-magnetic (Warzanowski et al., doi:10.1103/PhysRevB.108.125120, 2023; and Hammerath et al., arXiv:1707.06027, 2017)."]}, "run_times": {"this_property": ["r²SCAN single point with band energies, 6 runs (18 atoms, 600 k-points, spin-polarised): from 26 s (bands at 40 k-points) to 93 s (bands at 320 k-points) on 16 vCPUs (AMD EPYC), summing to 5.0 min.", "BoltzTraP2, band interpolation and Boltzmann transport (18 atoms, 6 bands, 251 irreducible k-points): 7 s on 4 vCPUs (AMD EPYC).", "Together these used 81 vCPU-minutes."]}}